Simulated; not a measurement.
{"formula": "NaYCdF6", "space_group": "P3", "property": "Bader charges", "method": {"name": "r²SCAN, with Bader's analysis of the density", "program": "our DFT code", "known_error": "In our tests on over 100 crystals, our DFT code's and VASP's mean charges of an element differed by 0.01 e in the median, and by about 0.3 e at most, in perchlorates, where our DFT code's match a calculation with all the electrons."}, "notes": ["A Bader charge is not an oxidation state: in a salt it's usually smaller, and in an alloy it also counts how the atoms share the space.", "Our own script averages the atoms' charges, and gives any maximum of the density on a bond between two like atoms of a non-metal or metalloid to those atoms.", "The remaining notes are on the crystal's structure and ground state.", "The gap of a halide in r²SCAN is typically 25 to 35% too narrow, by our tests."], "structure": {"cell": {"a": 5.941, "c": 3.527}, "sites": [["Na", "1a", 0, 0, 0], ["Y", "1b", "1/3", "2/3", 0.3118], ["Cd", "1c", "2/3", "1/3", 0.8008], ["F", "3d", 0.091, 0.4008, 0.8094], ["F", "3d", 0.3802, 0.3075, 0.3049]], "relaxed_in": "r²SCAN", "starting_structure": "a calculated one, made by putting other elements into a structure from the Materials Project or the Crystallography Open Database and relaxing it with the learned potential PET-OMat"}, "values": {"mean_charges_e": {"Na": 0.91, "Y": 2.4, "Cd": 1.54, "F": -0.81}, "mean_basin_volumes_Å3": {"Na": 8.3, "Y": 11.4, "Cd": 12.9, "F": 12.5}}, "ground_state": {"method": "r²SCAN", "program": "our DFT code", "energy_above_hull_meV_per_atom": 0, "magnetic_order": "none"}, "run_times": {"this_property": ["Our DFT code, r²SCAN single point with Bader charges (9 atoms, 384 k-points): 11 s on 4 vCPUs (Intel Xeon)."]}}